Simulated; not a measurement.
{"formula": "W3Cr", "space_group": "Fm-3m", "property": "relaxed structure and formation energy", "method": {"name": "r²SCAN", "program": "our DFT code", "known_error": "On magnetic metals in our tests, it missed measured formation enthalpies by 0.08 eV per atom and volumes by 2% on average. Its competing phases and elements may have used any of our builds. Put on one zero, their energies agreed within 0.13 meV per atom in nine of ten, but about one magnetic run in fifty ended in another state."}, "notes": ["A learned potential took the relaxation's first steps, and DFT finished it. No distortion of lower symmetry was looked for, except any that an order of spins or orbitals brings, so the crystal may be unstable against one.", "The values with spin–orbit coupling rest on a further run, with no atom moved and the spins started along c. All the others leave it out. In our tests on six compounds, our DFT code and VASP differed by 0.01 eV per atom on average in the coupling's effect on the formation energy.", "The hull is built from a list of measured and predicted phases of these elements, in the same method. Most of those were relaxed by a learned potential and then loosely by DFT, which in a few left the potential's cell as it was.", "In our tests the cohesive energies of 22 transition metals missed by 0.4 eV per atom on average, and a compound carries its elements' errors in proportion.", "The states at the Fermi level are averaged over about 0.1 eV.", "A label such as W1 counts that element's sites, in the structure's order.", "The formation energy is relative to bcc W and antiferromagnetic bcc Cr.", "Our list of phases has no other structure of this formula, so none was compared.", "r²SCAN puts the magnetic metals Cr, Fe and Co too low in energy beside many of their compounds, so one that has been made can seem unstable, most of all where that element is among its competing phases. In our tests, the formation energies of CoSb, Co₂P, Zr₂Co, HfCo₂, FeGe, FeSi and Cr₃Si lay about 0.1 to 0.2 eV per atom above measured ones, but those of Pt's alloys with Cr or Fe (CrPt₃, FePt, FePt₃ and Fe₃Pt) lay about as far below."], "caution": "Some of these results are doubtful; see the notes after them.", "structure": {"cell": {"a": 6.199}, "sites": [["W", "4a", 0, 0, 0], ["W", "8c", 0.25, 0.25, 0.25], ["Cr", "4b", 0.5, 0.5, 0.5]], "relaxed_in": "r²SCAN", "before_relaxation": {"source": "a calculated one from the Alexandria database", "space_group": "Fm-3m", "cell": {"a": 6.237}, "sites": [["W", "4a", 0, 0, 0], ["W", "8c", 0.25, 0.25, 0.25], ["Cr", "4b", 0.5, 0.5, 0.5]]}}, "values": {"formation_energy_eV_per_atom": 0.123, "energy_above_hull_meV_per_atom": 123, "cohesive_energy_eV_per_atom": 6.72, "band_gap_eV": 0.0, "states_at_fermi_level_per_eV_per_atom": 0.33, "unenhanced_sommerfeld_coefficient_mJ_per_K2_per_mol_of_atoms": 0.79, "density_g_per_cm3": 16.82, "volume_Å3_per_atom": 14.89, "magnetic_order": "ferromagnetic", "kind_of_order_is_decided_in_this_method": true, "net_moment_μB_per_formula_unit": 0.23, "formation_energy_with_spin_orbit_eV_per_atom": 0.134, "band_gap_with_spin_orbit_eV": 0.0, "states_at_fermi_level_with_spin_orbit_per_eV_per_atom": 0.33, "dimensions_of_bonding": 3, "is_polar": false, "nearest_neighbours_Å": {"W–Cr": 2.68, "W–W": 2.68}, "neighbours": {"W1": "8 W at 2.68 Å and 6 Cr at 3.10 Å", "W2": "10 W (4 at 2.68 and 6 at 3.10 Å) and 4 Cr at 2.68 Å", "Cr": "14 W (8 at 2.68 and 6 at 3.10 Å)"}, "lowest_mixture_of_other_formulas": [{"formula": "W", "share_of_atoms": 0.75}, {"formula": "Cr", "share_of_atoms": 0.25}], "energy_above_that_mixture_meV_per_atom": 123}, "notes_on_the_results": {"notes": ["The relaxed crystal is itself among the listed phases, one built by analogy with a form of VW₃.", "DFT often gives a metal weak moments that the real one lacks, so this one's may not be real."]}, "run_times": {"relaxation_and_ground_state": ["The learned potential PET-OMat, first guess at the structure, which DFT may not use (4 atoms): 11 s on 4 vCPUs (AMD EPYC).", "Our DFT code, r²SCAN single point, 3 runs (4 atoms): from 3 s (8×8×8 k-mesh, spin-polarised, light settings) to 4 s (8×8×8 k-mesh, light settings) on 4 vCPUs, summing to 11 s.", "Our DFT code, r²SCAN relaxation, 5 runs (4 atoms): from 7 s (8×8×8 k-mesh, spin-polarised, 6 steps) to 13 s (9×9×9 k-mesh, spin-polarised, 4 steps) on 4 vCPUs (Intel Xeon), summing to 51 s.", "Our DFT code, r²SCAN relaxation (4 atoms, 15×15×15 k-mesh, spin-polarised, 4 steps): 5 s on 16 vCPUs (AMD EPYC).", "Our DFT code, r²SCAN single point, 7 runs (spin-polarised, light settings): from 6 s (4 atoms, 8×8×8 k-mesh) to 2.4 min (8 atoms, 256 k-points) on 4 vCPUs, summing to 7.5 min.", "Our DFT code, r²SCAN single point with band energies (4 atoms, 15×15×15 k-mesh, bands at 132 k-points, spin-polarised): 43 s on 4 vCPUs (AMD EPYC 7R43).", "Our DFT code, r²SCAN single point with density of states (4 atoms, 13×13×13 k-mesh, spin-polarised): 8 s on 4 vCPUs (AMD EPYC 9R45).", "Our DFT code, r²SCAN+SOC single point with density of states (4 atoms, 13×13×13 k-mesh): 66 s on 4 vCPUs (Intel Xeon 6975P-C).", "Together these used 44 vCPU-minutes."]}}